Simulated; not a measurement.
{"formula": "C12H16N6O10", "space_group": "P-1", "property": "Bader charges", "method": {"name": "r²SCAN+rVV10, with Bader's analysis of the density", "program": "our DFT code", "known_error": "In our tests on over 100 crystals, our DFT code's and VASP's mean charges of an element differed by 0.01 e in the median, and by about 0.3 e at most, in perchlorates, where our DFT code's match a calculation with all the electrons."}, "notes": ["Sites are numbered by element in the order of the structure's list, and are given only where an element's atoms differ by 0.05 e or more.", "A Bader charge is not an oxidation state: in a salt it's usually smaller, and in an alloy it also counts how the atoms share the space.", "Our own script averages the atoms' charges, and gives any maximum of the density on a bond between two like atoms of a non-metal or metalloid to those atoms.", "The remaining notes are on the crystal's structure and ground state.", "In a crystal of molecules, the gap in r²SCAN+rVV10 was typically 35 to 45% narrower than by G₀W₀ in our tests."], "structure": {"cell": {"a": 5.161, "b": 6.447, "c": 12.209, "alpha": 102.06, "beta": 95.2, "gamma": 110.09}, "sites": [["C", "2i", 0.0159, 0.3861, 0.2134], ["C", "2i", 0.1093, 0.3197, 0.1132], ["C", "2i", 0.1425, 0.4532, 0.7702], ["C", "2i", 0.25, 0.1714, 0.1114], ["C", "2i", 0.2785, 0.0938, 0.2082], ["C", "2i", 0.4194, 0.9295, 0.2212], ["H", "2i", 0.0755, 0.3834, 0.04], ["H", "2i", 0.2097, 0.0869, 0.4326], ["H", "2i", 0.2414, 0.1671, 0.5785], ["H", "2i", 0.2072, 0.8929, 0.5113], ["H", "2i", 0.2053, 0.5508, 0.4418], ["H", "2i", 0.266, 0.601, 0.5734], ["H", "2i", 0.3356, 0.1167, 0.0378], ["H", "2i", 0.3593, 0.2355, 0.8516], ["O", "2i", 0.1825, 0.374, 0.8539], ["O", "2i", 0.2216, 0.4162, 0.6771], ["O", "2i", 0.3049, 0.6727, 0.5105], ["O", "2i", 0.425, 0.8646, 0.3077], ["O", "2i", 0.4692, 0.1308, 0.8665], ["N", "2i", 0.0599, 0.3114, 0.3047], ["N", "2i", 0.1498, 0.0339, 0.5057], ["N", "2i", 0.1843, 0.1646, 0.3014]], "relaxed_in": "r²SCAN+rVV10", "starting_structure": "a measured one from the Crystallography Open Database"}, "values": {"mean_charges_e": {"C": 0.77, "H": 0.48, "O": -1.25, "N": -0.73}, "charges_of_unlike_sites_e": {"C1": 0.54, "C2": 0.0, "C3": 1.79, "C4": 0.0, "C5": 0.54, "C6": 1.74, "H1": 0.14, "H2": 0.54, "H3": 0.54, "H4": 0.55, "H5": 0.61, "H6": 0.63, "H7": 0.14, "H8": 0.66, "N1": -0.68, "N2": -0.83, "N3": -0.68}, "mean_basin_volumes_Å3": {"C": 7.7, "H": 2.7, "O": 16.0, "N": 11.8}}, "ground_state": {"method": "r²SCAN+rVV10", "program": "our DFT code", "energy_above_hull_meV_per_atom": 217, "magnetic_order": "none"}, "notes_on_the_results": {"notes": ["The remaining notes are on the crystal's structure and ground state.", "Its volume ends 5% smaller than in the measured structure from which it began. The calculation leaves out thermal and zero-point expansion."]}, "run_times": {"this_property": ["Our DFT code, r²SCAN+rVV10 single point with Bader charges (44 atoms, 120 k-points): 25 s on 16 vCPUs (Intel Xeon)."]}}